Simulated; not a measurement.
{"formula": "LaNb6Sn6", "space_group": "Immm", "property": "plasma frequency and Fermi velocity", "method": {"name": "r²SCAN", "program": "The DFT code and BoltzTraP2 26.3.1", "known_error": "In our tests on 28 metals, its plasma frequencies missed the measured ones by 13% in the median and were mostly too high, most of all in the magnets Fe and FeSn, at 1.7 and 2.6 times the measured."}, "notes": ["BoltzTraP2 interpolated the bands from 2207 irreducible k-points. The sums over the Fermi surface are at 300 K, without spin–orbit coupling. The plasma frequency is Drude's, unscreened. All electrons are taken to have one mean free path λ, which isn't calculated. Correlations that make electrons heavier are left out."], "values": {"plasma_frequency_eV": 2.31, "rms_fermi_velocity_1e5_m_per_s": 3.77, "resistivity_times_mean_free_path_1e-16_ohm_m2": 37.1, "lowest_plasma_frequency_eV": 2.07, "highest_plasma_frequency_eV": 2.43, "resistivity_times_mean_free_path_along_best_axis_1e-16_ohm_m2": 35.1, "resistivity_times_mean_free_path_along_worst_axis_1e-16_ohm_m2": 40.2}, "structure": {"cell": {"a": 5.824, "b": 9.636, "c": 10.065}, "sites": [["La", "2a", 0, 0, 0], ["Nb", "4h", 0, 0.2472, 0.5], ["Nb", "8k", 0.25, 0.25, 0.25], ["Sn", "4g", 0, 0.3354, 0], ["Sn", "4i", 0, 0, 0.335], ["Sn", "4j", 0.5, 0, 0.1667]], "relaxed_in": "r²SCAN", "starting_structure": "a calculated one from the Alexandria database"}, "ground_state": {"method": "r²SCAN", "program": "dft", "energy_above_hull_meV_per_atom": 0, "magnetic_order": "none"}, "notes_on_the_results": {"notes": ["The plasma frequency is 2.43 eV along a, 2.41 along c and 2.07 along b, with a root mean square of 2.31. On their own k-mesh, these sums have 0.31 states per eV and atom at the Fermi level.", "The resistivity times λ is 35.1 × 10⁻¹⁶ Ω m² along c, 36.3 along a and 40.2 along b, with a harmonic mean of 37.1."]}, "run_times": {"this_property": ["r²SCAN single point with band energies, 10 runs (13 atoms, 160 k-points): from 10 s (bands at 51 k-points) to 67 s (bands at 1,103 k-points) on 16 vCPUs (AMD EPYC), summing to 5.5 min.", "BoltzTraP2, band interpolation and Boltzmann transport, 5 runs (13 atoms, 7 bands): from 3 s (51 irreducible k-points) to 30 s (2,207 irreducible k-points) on 4 vCPUs (AMD EPYC), summing to 45 s.", "Together these used 91 vCPU-minutes."]}}